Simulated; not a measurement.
{"formula": "BiNiNpO6", "space_group": "P-31c", "property": "effective masses", "method": {"name": "r²SCAN+U without spin–orbit coupling or phonons, as the bare bands' conductivity masses, averaged over each edge's carriers at 300 K", "program": "The DFT code and BoltzTraP2 26.3.1", "known_error": "We have no test on magnets or on bands as narrow as its electrons', whose masses depend strongly on the functional and the U, and whose real carriers often hop as small polarons."}, "notes": ["A carrier's mass is the harmonic mean over directions.", "The distance to the next band is the least at one k-point, among the states within 0.1 eV of the edge.", "The masses are averaged over magnetic domains.", "The moments are held in their order, which a real crystal may have lost at 300 K. Another order, even of nearly the same energy, can halve or double a heavy mass.", "Values are capped at 50 mₑ. A heavier mass is only rough, and the interpolation's noise can make it far too light.", "These masses can depend strongly on the U, and with the same U two codes differed by a quarter in one of our tests. Real carriers in such a crystal may hop as small polarons, which are left out.", "In reality an actinide's 5f bands are much changed by spin–orbit coupling and by correlation, which are left out, so the figures for any edge that is made of them are only a rough guide.", "The remaining notes are on the crystal's structure and ground state.", "The ground state's band edges weren't searched for again with spin–orbit coupling, so its gap with that may be too wide. The ground state's two gaps alone don't show whether spin–orbit coupling has inverted the bands.", "In our tests on oxides of divalent Mn or Ni, the gap in r²SCAN with a U was mostly too narrow, by up to 1.8 eV.", "With spin–orbit coupling a gap in r²SCAN+U is usually too narrow, unless the bands are inverted, so it needn't be nearer the real one than the gap without.", "r²SCAN+U can choose the wrong magnetic order, or give one to a crystal that really has none."], "caution": "Some of these results are doubtful; see the notes after them.", "structure": {"cell": {"a": 5.3, "c": 10.11}, "sites": [["Bi", "2b", 0, 0, 0], ["Ni", "2c", "1/3", "2/3", 0.25], ["Np", "2d", "2/3", "1/3", 0.25], ["O", "12i", 0.0068, 0.3601, 0.6393]], "relaxed_in": "r²SCAN+U (U = 2.4 eV on Ni)", "starting_structure": "a calculated one from the Alexandria database"}, "values": {"electron_mass_mₑ": "over 50", "electron_density_of_states_mass_mₑ": 38, "effective_density_of_conduction_states_at_300_K_per_cm3": 5.8e+21, "distance_to_the_next_conduction_band_of_its_spin_eV": 0.0, "hole_mass_mₑ": 1.7, "hole_masses_by_direction_mₑ": {"in the ab plane": 2.8, "along c": 0.98}, "hole_density_of_states_mass_mₑ": 2.1, "effective_density_of_valence_states_at_300_K_per_cm3": 7.5e+19, "distance_to_the_next_valence_band_of_its_spin_eV": 0.17}, "ground_state": {"method": "r²SCAN+U", "program": "dft", "energy_above_hull_meV_per_atom": 57, "magnetic_order": "antiferromagnetic", "kind_of_order_is_decided_in_this_method": false}, "notes_on_the_results": {"notes": ["Spin–orbit coupling, which is left out, takes much of r²SCAN+U's gap, so the real masses may be far from these, and even several times lighter.", "Electrons: 250 mₑ in all directions. Their density-of-states mass, with all bands and valleys, is 37.8 mₑ. At the edge's own wavevector, the next band of its spin lies 0.03 eV higher. Among the states within 0.1 eV of the edge, that vertical distance falls to zero.", "The gap of these bands, 0.35 eV, is well under HSE06's, 1.79, but HSE06 can overstate the gaps of such compounds, so either may be the nearer.", "The real crystal may be a metal, without these band edges.", "The magnetic cell is twice as large as the crystal's primitive cell. That folds the bands, so the next band can be the same one, brought from another wavevector.", "The remaining notes are on the crystal's structure and ground state.", "The magnetic order is undecided, since the lowest states are too close to rank with confidence.", "The gap depends on the order: in r²SCAN+U and on the same k-points, another state, with a net moment of 2.0 μB per formula unit, has a gap that is 0.10 eV narrower."]}, "run_times": {"this_property": ["r²SCAN+U single point with band energies, 7 runs (36 atoms, 96 k-points, spin-polarised): from 57 s (bands at 36 k-points) to 6.8 min (bands at 232 k-points) on 16 vCPUs, summing to 28 min.", "BoltzTraP2, band interpolation and Boltzmann transport (36 atoms, 14 bands, 483 irreducible k-points): 6 s on 4 vCPUs (Intel Xeon).", "Together these used 7.4 vCPU-hours."]}}